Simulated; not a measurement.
{"formula": "Y2CoIrGa", "space_group": "Imm2", "property": "magnetic ground state among collinear orders", "method": {"name": "r²SCAN", "program": "dft", "known_error": "On metals of V to Ni other than oxides and halides in our tests, it told rightly whether a magnet has a net moment or is an antiferromagnet in 82 of 96, made strong magnets' net moments 14% too large on average, and gave moments to 13 of 22 that have no magnetic order. Its competing phases and elements may have used one too. Put on one zero, their energies agreed within 0.13 meV per atom in nine of ten, but about one magnetic run in fifty ended in another state."}, "notes": ["The moments are spins alone, and a site's is that within a sphere whose radius is about 0.4 of its atom's shortest bond.", "The values with spin–orbit coupling rest on a further run, with no atom moved and the spins started along c. All the others leave it out.", "The polarisation is averaged over about 0.1 eV.", "Moments that are too large can reverse the polarisation's sign, as they do in iron.", "r²SCAN puts the magnetic metals Cr, Fe and Co too low in energy beside many of their compounds, so one that has been made can seem unstable, most of all where that element is among its competing phases.", "In our tests r²SCAN made most magnetic metals' net moments too large, a few by over half. A weak moment can be several times too large, and even a large one may not be real."], "caution": "Some of these results are doubtful; see the notes after them.", "structure": {"cell": {"a": 4.199, "b": 8.406, "c": 5.49}, "sites": [["Y", "4d", 0, 0.2944, 0], ["Co", "2a", 0, 0, 0.2634], ["Ir", "2a", 0, 0, 0.7071], ["Ga", "2b", 0, 0.5, 0.5075]], "relaxed_in": "r²SCAN", "starting_structure": "a calculated one from the Open Quantum Materials Database"}, "values": {"magnetic_order": "ferromagnetic", "kind_of_order_is_decided_in_this_method": true, "net_moment_μB_per_formula_unit": 1.01, "magnetisation_T": 0.12, "site_moments_μB": {"Y": -0.06, "Co": 1.25, "Ir": 0.12}, "spin_polarisation_at_fermi_level_percent": 11, "with_spin_orbit": {"sizes_of_spin_moments_μB": {"Co": 1.23}, "net_spin_moment_μB_per_formula_unit": 1.0}, "without_it_on_the_same_k_points": {"sizes_of_spin_moments_μB": {"Co": 1.25}, "net_spin_moment_μB_per_formula_unit": 1.01}, "list_of_orders": [{"order": "parallel spins", "energy_meV_per_magnetic_atom": 0}, {"order": "spins opposed in none of the Co–Co pairs at 4.20 Å, half at 5.44 Å and none at 5.49 Å", "energy_meV_per_magnetic_atom": 6.3}, {"order": "spins opposed in none of the Co–Co pairs at 4.20 Å, all at 5.44 Å and none at 5.49 Å", "energy_meV_per_magnetic_atom": 14.5}, {"order": "spins opposed in none of the Co–Co pairs at 4.20 Å, half at 5.44 Å and all at 5.49 Å", "energy_meV_per_magnetic_atom": 21}, {"order": "spins opposed in all of the Co–Co pairs at 4.20 Å, half at 5.44 Å and all at 5.49 Å", "energy_meV_per_magnetic_atom": 29}]}, "ground_state": {"method": "r²SCAN", "program": "dft", "energy_above_hull_meV_per_atom": 51}, "notes_on_the_results": {"notes": ["By their coarse meshes of k-points, the list's energies can be several meV off.", "This is the lowest state found from seven collinear starts. The list's distances and energies, per Co, are from rougher runs with fewer k-points, on the structure relaxed from parallel spins. With the two compared states relaxed and with the full k-points, the best other state of short period (spins opposed in none of the pairs at 4.20 Å, all at 5.44 Å and none at 5.49 Å) lies 12.3 meV per Co higher. An order that turns over less often, as with two layers up and two down, or unevenly, as with one spin in four, lies closer to parallel spins, at +4.8 meV per Co with the full k-points, but isn't counted as the best other state. The list leaves out further states, from +58 up."]}}